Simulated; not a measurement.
{"material": "amorphous Nd₂Ti₂O₇ on monolayer WSe₂", "family": "amorphous insulators on monolayer channels", "design": {"channel": "WSe2", "host": "Ti", "guest": "Nd", "share": 0.5, "nitrogen": 0}, "what": "one periodic stack of amorphous Nd₂Ti₂O₇ and monolayer WSe₂, with two interfaces", "formula": "Nd22Ti22W12H8O81Se24", "method": "A stack is periodic, with one perfect trigonal prismatic sheet of 12 formula units between the two faces of a film of the insulator. The film was melted and quenched alone by the learned potential PET-MAD, with every mass set to 25 u, and four hydrogens on each face, which extra anions balance (two H₂O in an oxide). Restraints kept it within 21 Å, the anions apart, and each hydrogen on an anion near its face. That potential, with D3's dispersion, laid the sheet on the film and set the stack's height. Then r²SCAN+rVV10 relaxed its atoms for up to about eight steps at Γ, and r²SCAN at one other k-point lined up the sheet and the film's middle by the potentials at their atoms. The insulator's edges are medians over 6 cells of the glass alone, which PET-MAD quenched and r²SCAN relaxed. They are from PBE0 with 1/ε∞ of exact exchange, in one snapshot of PET-MAD's zero-point and 300 K vibrations. The sheet is cut from the 2H crystal, as r²SCAN+rVV10 relaxes that. Its edges are the free sheet's in HSE06, each moved as spin–orbit coupling moves r²SCAN's. The code is our DFT code, but for the crystal, the spin–orbit shifts and the glass's ε∞, which are VASP's.", "check_against_measurements": {"summary": "This method failed its check, against 20 barriers for holes by photoemission on MoS₂ and WS₂ of one or more layers. A change of insulator was 1.31 eV off (root mean square), where 0.5 was allowed and predicting no change gives 1.28. The values were 1.0 eV off, and the worst, one each of TiO₂ and ZnO, 2.5 eV. Three changes of channel on silica were 0.95 eV off, against 0.57. Six conduction edges by internal photoemission were from 0.4 eV too low to 1.4 eV too high. These figures are from before hydrogen was tethered to the anions in the melt. The channel's gap, which the barrier for electrons subtracts, is unchecked, as are the density, the permittivity and the bonds.", "properties": {}}, "known_limit": "Where our DFT code holds a lanthanide's 4f shell in the core, it uses pslibrary's PAW files with an added f projector. That projector was set by agreement with VASP, so a repeat in VASP isn't wholly independent.", "caveats": ["The barriers rest on the dipoles of the film's faces, which the potential and the assumed amount of hydrogen set, and the standard errors leave that out. The potential feels no long-range field, and nothing keeps a film unpolarised. So a stack's barriers are for the film's middle, between faces whose own can differ by 2 eV. An insulator that is grown on a sheet may meet it quite differently, and its screening of the sheet's gap isn't included.", "A stack has a gap if r²SCAN gives it over 0.3 eV at its one k-point. The others are averaged in, and the mean is unsound if they are the majority.", "The learned potential treated Nd as La. DFT has Nd with its 4f shell in the core, so the edges leave out any 4f levels.", "By our own rule, a cell is partly crystallised if its cations' strongest Bragg peak is over half a perfect crystal's. Glassy ones have 0.15 to 0.4 of it, and some lie between.", "The hybrid's gaps of these glasses can miss those of real films by about 2 eV either way. Silica's is 9.9 eV against a measured 8.9 (Afanas'ev and Stesmans, 2000).", "The quick quench leaves defects in some films, such as molecules of water, or silicon with under four anions."], "this_stack": {"electron_barrier_ev": 1.904, "hole_barrier_ev": 1.532, "r2scan_gap_at_one_k_point_ev": 1.925}, "mean_of_all_stacks": {"electron_barrier_ev": 1.732, "hole_barrier_ev": 1.704, "percent_with_a_gap": 100.0}, "partly_crystallised": false, "strongest_bragg_peak_of_the_cations": 0.193, "closest_pair_across_without_hydrogen": {"atoms": "Se–O", "angstrom": 2.96}, "hydrogens_on_no_anion": 0, "oxygens_with_two_or_more_hydrogens": 1, "quench_ps": 14.7, "structure_from_learned_potential": {"lattice_angstrom": [[11.424, 0.0, 0.0], [-5.712, 9.894, 0.0], [0.0, 0.0, 25.601]], "sites_fractional": [["W", 0.1318, 0.621, 0.072], ["Se", 0.8013, 0.2889, 0.0079], ["Se", 0.8, 0.2884, 0.138], ["W", 0.2992, 0.9534, 0.0714], ["Se", 0.9659, 0.6208, 0.0068], ["Se", 0.9667, 0.6219, 0.1372], ["W", 0.1341, 0.1209, 0.0724], ["Se", 0.7994, 0.7871, 0.0067], ["Se", 0.8014, 0.7883, 0.1374], ["W", 0.3001, 0.4537, 0.0731], ["Se", 0.9672, 0.1214, 0.0077], ["Se", 0.9677, 0.1201, 0.1374], ["W", 0.4673, 0.7883, 0.0721], ["Se", 0.1339, 0.4547, 0.0086], ["Se", 0.1335, 0.4555, 0.1377], ["W", 0.4659, 0.2889, 0.0726], ["Se", 0.1335, 0.9546, 0.006], ["Se", 0.1339, 0.9537, 0.1369], ["W", 0.6344, 0.6222, 0.073], ["Se", 0.2996, 0.2874, 0.0079], ["Se", 0.2995, 0.2872, 0.1379], ["W", 0.8016, 0.9538, 0.0721], ["Se", 0.4667, 0.6206, 0.0085], ["Se", 0.4671, 0.6225, 0.138], ["W", 0.6351, 0.1217, 0.0722], ["Se", 0.3003, 0.7873, 0.0068], ["Se", 0.298, 0.7863, 0.1358], ["W", 0.8009, 0.4557, 0.0726], ["Se", 0.4677, 0.1216, 0.008], ["Se", 0.466, 0.1214, 0.1356], ["W", 0.9664, 0.7876, 0.0718], ["Se", 0.6336, 0.4554, 0.008], ["Se", 0.6332, 0.4543, 0.1381], ["W", 0.967, 0.2879, 0.0732], ["Se", 0.6347, 0.9552, 0.007], ["Se", 0.6363, 0.9543, 0.1363], ["Nd", 0.1752, 0.8995, 0.8253], ["O", 0.8718, 0.0084, 0.5866], ["O", 0.1875, 0.4623, 0.8018], ["O", 0.6136, 0.405, 0.7699], ["O", 0.6452, 0.0798, 0.8545], ["Nd", 0.5991, 0.913, 0.2845], ["O", 0.4812, 0.2646, 0.9022], ["O", 0.3842, 0.2314, 0.584], ["O", 0.1411, 0.1039, 0.6447], ["O", 0.6966, 0.8601, 0.858], ["Ti", 0.7138, 0.895, 0.5536], ["Nd", 0.0648, 0.6952, 0.5574], ["O", 0.9222, 0.3565, 0.7964], ["Nd", 0.2142, 0.2741, 0.8347], ["O", 0.3642, 0.3997, 0.9], ["Nd", 0.8613, 0.2487, 0.8776], ["O", 0.2927, 0.9563, 0.5426], ["O", 0.0947, 0.0757, 0.4222], ["Nd", 0.6507, 0.3669, 0.2879], ["Ti", 0.3953, 0.8488, 0.392], ["Ti", 0.0781, 0.0332, 0.7107], ["O", 0.4466, 0.722, 0.8225], ["Ti", 0.4747, 0.293, 0.4076], ["O", 0.091, 0.4934, 0.3924], ["O", 0.4536, 0.9358, 0.2291], ["Nd", 0.3243, 0.3582, 0.5151], ["O", 0.8854, 0.4187, 0.3015], ["O", 0.7043, 0.5778, 0.8706], ["Ti", 0.9749, 0.0686, 0.2727], ["O", 0.05, 0.3745, 0.6885], ["O", 0.6871, 0.1545, 0.3003], ["Ti", 0.6035, 0.0837, 0.6687], ["O", 0.9383, 0.8487, 0.8226], ["O", 0.0769, 0.2942, 0.9026], ["O", 0.1182, 0.5573, 0.4992], ["O", 0.7228, 0.3421, 0.5213], ["O", 0.1406, 0.0843, 0.275], ["O", 0.8339, 0.7979, 0.3839], ["Nd", 0.6516, 0.8213, 0.6886], ["Ti", 0.0208, 0.1342, 0.5524], ["O", 0.958, 0.1706, 0.4932], ["O", 0.4083, 0.4911, 0.5958], ["Ti", 0.8339, 0.9262, 0.8113], ["O", 0.6786, 0.6529, 0.7397], ["O", 0.7461, 0.369, 0.8662], ["Ti", 0.2181, 0.5844, 0.4406], ["Nd", 0.5332, 0.1966, 0.8141], ["Ti", 0.0669, 0.5301, 0.7832], ["O", 0.0477, 0.6376, 0.8276], ["O", 0.3275, 0.2676, 0.3668], ["Nd", 0.4081, 0.5195, 0.3632], ["Ti", 0.8668, 0.257, 0.3115], ["Ti", 0.0238, 0.5075, 0.6654], ["O", 0.815, 0.5982, 0.5584], ["O", 0.7527, 0.8504, 0.4905], ["O", 0.6535, 0.7465, 0.5994], ["O", 0.0089, 0.7778, 0.4855], ["O", 0.4051, 0.7001, 0.4114], ["Nd", 0.775, 0.6412, 0.4669], ["O", 0.4176, 0.9439, 0.8011], ["Nd", 0.2385, 0.3564, 0.6594], ["Ti", 0.5616, 0.9182, 0.8191], ["O", 0.4387, 0.1906, 0.2586], ["O", 0.986, 0.1058, 0.3411], ["Nd", 0.8829, 0.18, 0.737], ["O", 0.5539, 0.4732, 0.4092], ["Nd", 0.2692, 0.8403, 0.69], ["Ti", 0.228, 0.0304, 0.5946], ["O", 0.2048, 0.9783, 0.3576], ["O", 0.8453, 0.2216, 0.3829], ["Ti", 0.7512, 0.4247, 0.5829], ["O", 0.6035, 0.9617, 0.5528], ["Ti", 0.4798, 0.256, 0.6416], ["O", 0.2929, 0.1178, 0.8286], ["O", 0.2774, 0.4582, 0.4462], ["O", 0.4249, 0.4777, 0.7978], ["Nd", 0.5366, 0.6088, 0.8816], ["O", 0.6978, 0.1421, 0.4598], ["O", 0.5962, 0.2591, 0.3732], ["Ti", 0.3459, 0.5965, 0.7729], ["Nd", 0.9065, 0.3621, 0.4644], ["O", 0.8593, 0.5171, 0.4236], ["O", 0.9734, 0.5611, 0.7242], ["O", 0.1359, 0.3017, 0.5759], ["O", 0.6231, 0.4485, 0.6243], ["O", 0.6269, 0.2273, 0.6168], ["Nd", 0.2745, 0.956, 0.2704], ["Nd", 0.8191, 0.595, 0.7995], ["O", 0.5632, 0.5228, 0.517], ["O", 0.6835, 0.9446, 0.7676], ["O", 0.6195, 0.9558, 0.3763], ["O", 0.3814, 0.8537, 0.3225], ["O", 0.1237, 0.8661, 0.6226], ["O", 0.4922, 0.8985, 0.6783], ["O", 0.0826, 0.7389, 0.2707], ["Ti", 0.6391, 0.1204, 0.3947], ["Nd", 0.1989, 0.9605, 0.4586], ["Ti", 0.1612, 0.1088, 0.3565], ["Ti", 0.7638, 0.7457, 0.3202], ["O", 0.1681, 0.6436, 0.6357], ["Nd", 0.9995, 0.6256, 0.3566], ["Nd", 0.5355, 0.1085, 0.5257], ["O", 0.9276, 0.1064, 0.8237], ["O", 0.7508, 0.069, 0.6643], ["O", 0.4831, 0.4432, 0.2847], ["O", 0.7864, 0.6054, 0.3053], ["Ti", 0.527, 0.485, 0.7411], ["O", 0.4099, 0.2193, 0.4697], ["O", 0.896, 0.956, 0.7264], ["O", 0.1507, 0.934, 0.7389], ["O", 0.2191, 0.7606, 0.4172], ["O", 0.4523, 0.015, 0.4253], ["O", 0.4206, 0.5819, 0.7099], ["O", 0.6384, 0.1693, 0.7287], ["O", 0.9343, 0.1996, 0.2559], ["O", 0.5893, 0.7104, 0.3189], ["O", 0.1411, 0.0738, 0.5367], ["O", 0.4244, 0.3338, 0.6931], ["O", 0.3848, 0.0681, 0.6522], ["Ti", 0.5835, 0.5641, 0.5841], ["O", 0.1296, 0.196, 0.7391], ["O", 0.8238, 0.8967, 0.2731], ["Nd", 0.8587, 0.0139, 0.4241], ["O", 0.2362, 0.6631, 0.7483], ["O", 0.9153, 0.4589, 0.6069], ["H", 0.5217, 0.5244, 0.2639], ["H", 0.0229, 0.6851, 0.2429], ["H", 0.394, 0.244, 0.2579], ["H", 0.4913, 0.9839, 0.197], ["H", 0.1542, 0.3566, 0.923], ["H", 0.5632, 0.3202, 0.9211], ["H", 0.4287, 0.3202, 0.903], ["H", 0.7259, 0.4366, 0.8808]]}, "structure_after_r2scan": {"lattice_angstrom": [[11.424, 0.0, 0.0], [-5.712, 9.894, 0.0], [0.0, 0.0, 25.601]], "sites_fractional": [["W", 0.154, 0.6093, 0.0719], ["Se", 0.8229, 0.2766, 0.0064], ["Se", 0.8207, 0.2759, 0.1371], ["W", 0.3213, 0.9419, 0.0714], ["Se", 0.9874, 0.61, 0.0066], ["Se", 0.9871, 0.6087, 0.1373], ["W", 0.1554, 0.11, 0.0727], ["Se", 0.8217, 0.7769, 0.0067], ["Se", 0.8215, 0.7759, 0.1382], ["W", 0.3205, 0.4415, 0.0723], ["Se", 0.9877, 0.1084, 0.0075], ["Se", 0.9882, 0.1089, 0.138], ["W", 0.4874, 0.7767, 0.0721], ["Se", 0.1549, 0.443, 0.0076], ["Se", 0.1543, 0.4429, 0.1378], ["W", 0.4868, 0.278, 0.0712], ["Se", 0.154, 0.9431, 0.007], ["Se", 0.1559, 0.9425, 0.1376], ["W", 0.6561, 0.6108, 0.0723], ["Se", 0.319, 0.2757, 0.0064], ["Se", 0.3217, 0.2768, 0.138], ["W", 0.8212, 0.9419, 0.0727], ["Se", 0.4878, 0.6093, 0.0073], ["Se", 0.4879, 0.6098, 0.1373], ["W", 0.6552, 0.1097, 0.0712], ["Se", 0.3209, 0.7754, 0.0062], ["Se", 0.3194, 0.7746, 0.1368], ["W", 0.8211, 0.4428, 0.0718], ["Se", 0.4878, 0.11, 0.0061], ["Se", 0.4885, 0.1128, 0.1345], ["W", 0.9871, 0.7759, 0.0723], ["Se", 0.6554, 0.4446, 0.0066], ["Se", 0.6543, 0.4426, 0.1373], ["W", 0.9882, 0.2757, 0.0726], ["Se", 0.6552, 0.9421, 0.0066], ["Se", 0.6543, 0.9433, 0.1374], ["Nd", 0.1762, 0.9001, 0.8168], ["O", 0.875, 0.0372, 0.5834], ["O", 0.1745, 0.4638, 0.7985], ["O", 0.6043, 0.4084, 0.7732], ["O", 0.6405, 0.0847, 0.8554], ["Nd", 0.5893, 0.9154, 0.2882], ["O", 0.4744, 0.2661, 0.902], ["O", 0.3684, 0.2404, 0.5881], ["O", 0.1317, 0.1025, 0.6439], ["O", 0.6874, 0.8606, 0.8564], ["Ti", 0.7181, 0.9033, 0.5566], ["Nd", 0.0468, 0.688, 0.5558], ["O", 0.9105, 0.3529, 0.7888], ["Nd", 0.2033, 0.2749, 0.8322], ["O", 0.3497, 0.399, 0.8997], ["Nd", 0.8584, 0.2561, 0.8687], ["O", 0.2992, 0.9715, 0.541], ["O", 0.0767, 0.0602, 0.423], ["Nd", 0.645, 0.369, 0.2975], ["Ti", 0.3795, 0.847, 0.3956], ["Ti", 0.0714, 0.0327, 0.709], ["O", 0.4402, 0.7242, 0.8185], ["Ti", 0.4636, 0.2934, 0.4108], ["O", 0.0813, 0.4876, 0.3924], ["O", 0.4472, 0.9409, 0.231], ["Nd", 0.3357, 0.3724, 0.5181], ["O", 0.8792, 0.4243, 0.3023], ["O", 0.695, 0.5808, 0.873], ["Ti", 0.9717, 0.0753, 0.278], ["O", 0.0531, 0.3722, 0.6838], ["O", 0.6857, 0.1588, 0.2955], ["Ti", 0.5921, 0.0818, 0.6695], ["O", 0.9322, 0.8489, 0.8178], ["O", 0.0626, 0.2884, 0.9003], ["O", 0.0996, 0.553, 0.4977], ["O", 0.7103, 0.3351, 0.5182], ["O", 0.1335, 0.0786, 0.282], ["O", 0.813, 0.8014, 0.3869], ["Nd", 0.6385, 0.8229, 0.6916], ["Ti", 0.0242, 0.1495, 0.5462], ["O", 0.9662, 0.191, 0.4871], ["O", 0.4138, 0.5025, 0.5982], ["Ti", 0.8267, 0.9269, 0.8094], ["O", 0.6695, 0.6598, 0.7449], ["O", 0.7407, 0.3726, 0.8665], ["Ti", 0.2064, 0.5784, 0.4415], ["Nd", 0.5233, 0.1963, 0.8157], ["Ti", 0.0536, 0.5308, 0.7773], ["O", 0.0329, 0.6384, 0.822], ["O", 0.3155, 0.2819, 0.3735], ["Nd", 0.4119, 0.5253, 0.3689], ["Ti", 0.8616, 0.2611, 0.3108], ["Ti", 0.021, 0.5016, 0.6595], ["O", 0.8107, 0.5942, 0.5554], ["O", 0.7582, 0.8612, 0.4932], ["O", 0.6669, 0.7588, 0.6051], ["O", 0.0052, 0.7802, 0.4843], ["O", 0.3942, 0.701, 0.4123], ["Nd", 0.7744, 0.6526, 0.4667], ["O", 0.4092, 0.948, 0.8051], ["Nd", 0.2386, 0.3503, 0.6566], ["Ti", 0.5582, 0.9232, 0.82], ["O", 0.4438, 0.1989, 0.2572], ["O", 0.9815, 0.1193, 0.345], ["Nd", 0.8913, 0.1789, 0.7329], ["O", 0.5533, 0.4747, 0.4122], ["Nd", 0.2565, 0.8361, 0.6822], ["Ti", 0.2231, 0.0334, 0.592], ["O", 0.2357, 0.0111, 0.3645], ["O", 0.8313, 0.2284, 0.3828], ["Ti", 0.7429, 0.4183, 0.5799], ["O", 0.5945, 0.9533, 0.5556], ["Ti", 0.4734, 0.2556, 0.6419], ["O", 0.2851, 0.1231, 0.8263], ["O", 0.2764, 0.4636, 0.4493], ["O", 0.4087, 0.4739, 0.7973], ["Nd", 0.5185, 0.6032, 0.8744], ["O", 0.7004, 0.1328, 0.4627], ["O", 0.5774, 0.2471, 0.3757], ["Ti", 0.3331, 0.5992, 0.7695], ["Nd", 0.8949, 0.3639, 0.462], ["O", 0.8462, 0.5197, 0.4225], ["O", 0.9661, 0.5567, 0.7166], ["O", 0.1448, 0.3121, 0.5727], ["O", 0.6191, 0.4466, 0.6218], ["O", 0.6163, 0.2219, 0.6139], ["Nd", 0.2809, 0.9706, 0.2791], ["Nd", 0.8083, 0.5996, 0.8019], ["O", 0.567, 0.5418, 0.5178], ["O", 0.6797, 0.9539, 0.7677], ["O", 0.623, 0.9612, 0.3769], ["O", 0.38, 0.8641, 0.3258], ["O", 0.1161, 0.8645, 0.6167], ["O", 0.4796, 0.896, 0.6797], ["O", 0.0848, 0.7606, 0.2789], ["Ti", 0.6322, 0.1167, 0.3992], ["Nd", 0.1956, 0.9651, 0.4606], ["Ti", 0.1585, 0.1162, 0.3612], ["Ti", 0.7534, 0.7501, 0.322], ["O", 0.1615, 0.6432, 0.6301], ["Nd", 0.9928, 0.6199, 0.3581], ["Nd", 0.5355, 0.1019, 0.5263], ["O", 0.9243, 0.109, 0.82], ["O", 0.74, 0.0658, 0.6668], ["O", 0.48, 0.4431, 0.2918], ["O", 0.7814, 0.612, 0.3076], ["Ti", 0.5201, 0.4877, 0.7426], ["O", 0.4032, 0.2236, 0.4732], ["O", 0.8884, 0.9583, 0.7239], ["O", 0.1468, 0.9305, 0.7327], ["O", 0.2019, 0.7586, 0.4157], ["O", 0.4477, 0.0085, 0.4333], ["O", 0.4133, 0.5825, 0.7088], ["O", 0.6119, 0.1687, 0.7281], ["O", 0.9433, 0.2111, 0.2568], ["O", 0.5766, 0.7093, 0.3179], ["O", 0.138, 0.0786, 0.5341], ["O", 0.4234, 0.3369, 0.6935], ["O", 0.3727, 0.0657, 0.6491], ["Ti", 0.5885, 0.5753, 0.586], ["O", 0.1247, 0.1971, 0.7377], ["O", 0.8131, 0.908, 0.2774], ["Nd", 0.8489, 0.0199, 0.4256], ["O", 0.2265, 0.6703, 0.7458], ["O", 0.9088, 0.4518, 0.6019], ["H", 0.5213, 0.528, 0.2731], ["H", 0.0184, 0.7128, 0.2522], ["H", 0.4006, 0.2537, 0.2561], ["H", 0.4967, 0.0152, 0.2073], ["H", 0.1428, 0.3523, 0.9191], ["H", 0.5627, 0.3298, 0.9154], ["H", 0.4199, 0.3183, 0.9022], ["H", 0.7228, 0.442, 0.8811]]}, "definitions": "The barrier for holes is the channel's valence edge less the insulator's, and that for electrons is the insulator's conduction edge less the channel's. By our own rule, the glass's valence edge passes over one filled level for every 20 anions, which in oxides usually puts it 0.2 to 0.7 eV under the highest, and with nitrogen can put it further. Its conduction edge passes over up to as many empty levels that are spread over fewer than ten atoms.", "run_times": ["r²SCAN and HSE06 on the channel in our DFT code, 2 runs (3 to 12 atoms): 24 to 45 s each on 16 vCPUs (AMD EPYC, Intel Xeon).", "melt, quench and vibrations of the glass with PET-MAD, 6 runs (99 atoms): 1,005 to 1,833 s each on 4 vCPUs (AMD EPYC, Intel Xeon).", "r²SCAN relaxation of the glass in our DFT code, 6 runs (99 atoms): 163 to 929 s each on 16 vCPUs (AMD EPYC, Intel Xeon).", "levels of the glass in our DFT code, once with HSE06 and twice with dielectric-dependent PBE0, 6 runs (99 atoms): 254 to 757 s each on 16 vCPUs (AMD EPYC, Intel Xeon).", "melt and quench of the film with PET-MAD, 16 runs (133 atoms): 672 to 4,160 s each on 4 vCPUs (AMD EPYC, Intel Xeon).", "relaxation of the sheet on the film with PET-MAD and D3, 16 runs (169 atoms): 341 to 634 s each on 4 vCPUs (AMD EPYC, Intel Xeon).", "r²SCAN+rVV10 relaxation of the stack in our DFT code, 16 runs (169 atoms): 128 to 305 s each on 16 vCPUs (AMD EPYC, Intel Xeon)."]}